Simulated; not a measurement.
{"property": "segregation of a dopant, solute or vacancy to a planar fault", "host": "Ru", "host_structure": "hcp", "fault": "I2 stacking fault on (0 0 0 1)", "guest": "Zr on a site of Ru", "series": ["Guests on sites of Ru at the I2 stacking fault on (0 0 0 1) in hcp Ru"], "definition": "A segregation energy is that of the cell with the guest at a site, less that with it at the reference, 11.8 Å from the fault's middle. A negative one means that the fault binds the guest.", "method": "r²SCAN, with plane waves and PAW, in a fixed periodic cell of 144 sites, in which the faults lie 26 Å apart and the guest 9.4 Å from its images. The learned potential PET-MAD, which knows no charge, relaxed 15 starts, with the guest or its neighbours pushed off each site. r²SCAN relaxed every atom, from each ideal site, keeping each start's symmetry. The plane waves faded out smoothly about a cutoff of 450 eV, with Gaussian smearing of 0.2 eV, and energies are taken to zero width. It was relaxed on 4×4×1 k-points, and its energy is on 7×7×2. The DFT code's search for lower electronic states ran on each final structure, on the coarser mesh, and included magnetic ones. PBEsol and RPBE repeated the main sites as single points on r²SCAN's structures, at 360 and 360 eV. The structures were scaled by 0.996 for PBEsol and 1.011 for RPBE, which brings the pure host to that functional's own volume. There is no spin–orbit coupling, and no vibration or temperature. Neighbours are listed out to 3.22 Å, or to 1.22 times the nearest one's distance if that is more.", "known_errors": "No segregation energy has been checked directly. The changes that they imply in an intrinsic fault's energy missed their check against four measured alloys of Cu and Ag, with 5 to 10% of solute: all fell, as measured, but the median error was 75% (8 mJ/m²), and the three of Cu fell too far. Wider or longer cells, or denser k-meshes, moved the energies of ten substitutional solutes in nonmagnetic elemental metals by 0.005 eV (5%) on average, and at most by 0.02. Larger cells weren't tried in compounds. A search with three times the starts and no symmetry changed one of 13 cases drawn at random, none of them an interstitial, by over 0.01 eV. That was Ni in TiN, by 0.06, which can leave its site in several directions. A metal's expansion is an estimate, corrected by the finer mesh's stress and a guessed stiffness, and can differ by 0.05 Å from its relaxed structure's.", "segregation_energy_on_the_site_nearest_the_fault's_middle_eV": {"r2SCAN": -0.602, "PBEsol": -0.559, "RPBE": -0.537}, "agreement": "The methods agree on the sign. They span 0.065, or 11% of their mean size.", "sites": [{"height_ang": -1.11, "segregation_energy_eV": {"r2SCAN": -0.602, "PBEsol": -0.559, "RPBE": -0.537}, "r2SCAN": {"without_the_guest": {"stacking": "cubic", "neighbours_ang": "3 Ru at 2.643, 6 Ru at 2.704, 3 Ru at 2.720", "bader_charge_e": -0.01}, "neighbours_ang": "1 Ru at 2.744, 2 Ru at 2.755, 2 Ru at 2.761, 1 Ru at 2.773, 2 Ru at 2.787, 4 Ru at 2.792", "move_off_the_site_ang": 0.07, "bader_charge_e": 1.6, "segregation_on_the_coarser_mesh_eV": -0.603}}, {"height_ang": -3.25, "segregation_energy_eV": {"r2SCAN": -0.115, "PBEsol": -0.099, "RPBE": -0.101}, "r2SCAN": {"without_the_guest": {"stacking": "hexagonal", "neighbours_ang": "3 Ru at 2.627, 3 Ru at 2.643, 6 Ru at 2.704", "bader_charge_e": 0.01}, "neighbours_ang": "1 Ru at 2.717, 2 Ru at 2.725, 3 Ru at 2.735, 6 Ru at 2.750", "move_off_the_site_ang": 0.06, "bader_charge_e": 1.58, "segregation_on_the_coarser_mesh_eV": -0.128}}, {"height_ang": -5.36, "segregation_energy_eV": {"r2SCAN": 0.011}, "r2SCAN": {"without_the_guest": {"stacking": "hexagonal", "neighbours_ang": "3 Ru at 2.627, 3 Ru at 2.648, 6 Ru at 2.704", "bader_charge_e": 0.0}, "neighbours_ang": "3 Ru at 2.694, 3 Ru at 2.721, 6 Ru at 2.755", "move_off_the_site_ang": 0.0, "bader_charge_e": 1.56, "segregation_on_the_coarser_mesh_eV": -0.002}}, {"height_ang": -9.63, "segregation_energy_eV": {"r2SCAN": -0.007}, "r2SCAN": {"without_the_guest": {"stacking": "hexagonal", "neighbours_ang": "6 Ru at 2.643, 6 Ru at 2.704", "bader_charge_e": 0.0}, "neighbours_ang": "5 Ru at 2.714, 1 Ru at 2.717, 6 Ru at 2.755", "move_off_the_site_ang": 0.01, "bader_charge_e": 1.57, "segregation_on_the_coarser_mesh_eV": -0.016}}, {"height_ang": -11.76, "role": "the reference", "stands_at_eV": 0.0, "r2SCAN": {"without_the_guest": {"stacking": "hexagonal", "neighbours_ang": "6 Ru at 2.641, 6 Ru at 2.704", "bader_charge_e": 0.0}, "neighbours_ang": "3 Ru at 2.709, 3 Ru at 2.716, 6 Ru at 2.754", "move_off_the_site_ang": 0.01, "bader_charge_e": 1.57}}], "change_in_the_fault's_energy_for_each_percent_of_those_sites_mJ_per_m2": {"about": "It's an estimate for dilute guests spread at random, with no segregation. One part sums the energies on the 6 atomic planes of Ru nearest the fault, and is uncertain by about 1.1, from the reference alone. The other is from the fault's own stress, as each per cent changes the lattice by +0.17%, taken as alike along all axes.", "r2SCAN": -29.8, "its_parts": {"from_the_sites": -35.7, "from_the_lattice": 5.9}}, "relaxation_volume_at_the_reference_from_the_cell's_pressure_r2SCAN_ang3": 6.9, "clean_fault_r2SCAN": {"energy_mJ_per_m2": 661, "expansion_along_the_normal_ang": 0.08, "volume_for_each_site_ang3": 13.54}, "perfect_crystal_r2SCAN": {"space_group": "P6_3/mmc (194)", "unstrained_cell_to_which_the_indices_refer": {"a_ang": 2.704, "b_ang": 2.704, "c_ang": 4.263, "alpha": 90.0, "beta": 90.0, "gamma": 120.0}, "bulk_modulus_at_fixed_shape_and_sites_GPa": 338}, "structures_r2SCAN": {"about": "The atoms are those nearest the guest, in Å from it, with z along the fault's normal.", "cell_ang": [[8.113, -4.684, 0.0], [0.0, 9.368, 0.0], [-1.352, -0.781, 25.654]], "at_a_height_of_-1.11_ang": ["Zr 0.000 0.000 0.000", "Ru -1.359 -0.785 -2.251", "Ru 0.015 1.594 -2.247", "Ru 1.388 -0.784 -2.247", "Ru 0.024 -1.619 2.236", "Ru -1.390 0.831 2.236", "Ru 1.427 0.824 2.230", "Ru -1.398 -2.410 -0.063", "Ru -2.786 -0.006 -0.063", "Ru 1.409 -2.409 -0.062", "Ru -1.381 2.425 -0.062", "Ru 1.389 2.422 -0.063", "Ru 2.792 -0.008 -0.063", "Ru -2.655 -1.533 2.152", "Ru 2.696 -1.534 2.150", "Ru 0.019 3.102 2.150", "Ru 0.015 -3.095 -2.193", "Ru -2.673 1.560 -2.193", "Ru 2.704 1.561 -2.197", "Ru 0.014 0.008 -4.317", "Ru -1.345 -0.777 4.314", "Ru 0.012 1.572 4.315", "Ru 1.367 -0.776 4.315", "Ru -1.307 -3.879 2.172", "Ru -4.013 0.808 2.172", "Ru 1.351 -3.880 2.169", "Ru -2.685 3.110 2.169", "Ru -4.051 -2.339 -0.077", "Ru 0.005 4.685 -0.077", "Ru 4.059 -2.338 -0.077"], "at_the_reference": ["Zr 0.000 0.000 0.000", "Ru 1.384 0.799 2.188", "Ru 0.000 -1.600 2.187", "Ru -1.385 0.800 2.187", "Ru 1.379 0.796 -2.199", "Ru -0.003 -1.600 -2.196", "Ru -1.387 0.797 -2.196", "Ru -1.382 -2.382 -0.007", "Ru -2.753 -0.006 -0.007", "Ru 1.372 2.389 -0.006", "Ru 2.755 -0.007 -0.006", "Ru 1.384 -2.382 -0.006", "Ru -1.371 2.390 -0.006", "Ru 2.696 -1.558 2.124", "Ru -0.001 3.114 2.124", "Ru -2.698 -1.557 2.124", "Ru 2.691 -1.559 -2.136", "Ru -0.005 3.110 -2.136", "Ru -2.700 -1.559 -2.136", "Ru 0.002 0.001 4.253", "Ru -0.004 -0.002 -4.261", "Ru -1.350 -3.907 2.139", "Ru 1.349 -3.908 2.139", "Ru -4.059 0.785 2.139", "Ru -2.710 3.122 2.139", "Ru 2.704 3.120 -2.150", "Ru 4.054 0.782 -2.150", "Ru 1.346 -3.910 -2.150", "Ru -2.713 3.120 -2.150", "Ru 0.001 -4.682 -0.006"]}, "run_times": ["r²SCAN relaxation of the perfect crystal, in the DFT code (2 atoms): 19 s on 8 vCPUs (AMD EPYC).", "r²SCAN relaxation of a fault, with single points of it and of the perfect crystal, in the DFT code (12 atoms): 246 s on 16 vCPUs (AMD EPYC).", "a search of a guest's sites and forms on the learned potential PET-MAD (144 atoms): 39 s on 16 vCPUs (Intel Xeon).", "r²SCAN runs of the wide cell without a guest, in the DFT code, 2 runs (144 atoms): 142 to 395 s each on 16 vCPUs (AMD EPYC).", "r²SCAN relaxation and single point of a guest at one site, in the DFT code, 5 runs (144 atoms): 2,010 to 2,280 s each on 16 vCPUs (AMD EPYC).", "PBEsol search for the perfect crystal's volume, in the DFT code (2 atoms): 7 s on 8 vCPUs (AMD EPYC).", "PBEsol single points on r²SCAN's structures, in the DFT code, 3 runs (144 atoms): 709 to 845 s each on 16 vCPUs (AMD EPYC).", "RPBE search for the perfect crystal's volume, in the DFT code (2 atoms): 9 s on 8 vCPUs (AMD EPYC).", "RPBE single points on r²SCAN's structures, in the DFT code, 3 runs (144 atoms): 874 to 1,010 s each on 16 vCPUs (AMD EPYC)."]}